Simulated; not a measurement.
{"formula": "TaNiRuRh", "space_group": "Pmmm", "property": "Bader charges", "method": {"name": "r²SCAN, with Bader's analysis of the density", "program": "our DFT code", "known_error": "In our tests on over 100 crystals, our DFT code's and VASP's mean charges of an element differed by 0.01 e in the median, and by about 0.3 e at most, in perchlorates, where our DFT code's match a calculation with all the electrons."}, "notes": ["A Bader charge is not an oxidation state: in a salt it's usually smaller, and in an alloy it also counts how the atoms share the space.", "Our own script averages the atoms' charges, and gives any maximum of the density on a bond between two like atoms of a non-metal or metalloid to those atoms.", "Electrons between the atoms, as in an electride, count as an atom's unless the density has a maximum there.", "The values leave out spin–orbit coupling."], "caution": "The crystal's structure or ground state is in some doubt; see the notes after the results.", "structure": {"cell": {"a": 3.674, "b": 3.82, "c": 3.903}, "sites": [["Ta", "1a", 0, 0, 0], ["Ni", "1g", 0, 0.5, 0.5], ["Ru", "1f", 0.5, 0.5, 0], ["Rh", "1d", 0.5, 0, 0.5]], "relaxed_in": "r²SCAN", "starting_structure": "a calculated one from the Alexandria database"}, "values": {"mean_charges_e": {"Ta": 1.47, "Ni": -0.23, "Ru": -0.53, "Rh": -0.71}, "mean_basin_volumes_Å3": {"Ta": 12.2, "Ni": 11.6, "Ru": 15.4, "Rh": 15.6}}, "ground_state": {"method": "r²SCAN", "program": "our DFT code", "energy_above_hull_meV_per_atom": 20, "magnetic_order": "ferromagnetic", "kind_of_order_is_decided_in_this_method": false}, "notes_on_the_results": {"notes": ["The remaining notes are on the crystal's structure and ground state.", "DFT often gives a metal weak moments that the real one lacks, so this one's may not be real."]}, "run_times": {"this_property": ["Our DFT code, r²SCAN single point with Bader charges (4 atoms, 3,744 k-points, spin-polarised): 53 s on 16 vCPUs (AMD EPYC)."]}}